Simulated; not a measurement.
{"formula": "SiO2", "space_group": "C2/m", "property": "dielectric response", "method": {"name": "r²SCAN perturbation theory, at 0 K", "program": "dft", "known_error": "In our tests against measurements, in r²SCAN, electronic permittivities of main-group and closed-shell compounds were typically 4% too high (65 crystals), and static ones under 20 were 4% off (85, mostly measured at room temperature)."}, "notes": ["The indices and the reflectance, at normal incidence, hold well below the gap and above the vibrations, and the polarisability is by Clausius and Mossotti's relation. A single permittivity is a mean over directions, and the single index and the reflectance follow from the mean electronic permittivity. The principal indices are listed lowest first, and the birefringence is their spread.", "Tensors have x along a and y in the plane of a and b, and a Born tensor is that of the atom at its site's listed position, with a row for each direction of the field. An element's sites are numbered in the structure's order.", "The listed frequencies are harmonic, at Γ and transverse, with each degenerate set given once, and a negative one is imaginary. Stability away from Γ wasn't calculated.", "The remaining notes are on the crystal's structure and ground state.", "A real form can lie above another if it is made at high pressure or temperature. DFT can also misrank two forms, as r²SCAN puts rutile above anatase, and hcp Co above bcc.", "The gap in r²SCAN is typically 20 to 30% too narrow, by our tests."], "caution": "Some of these results are doubtful; see the notes after them.", "values": {"static_permittivity": 3.16, "electronic_permittivity": 1.87, "ionic_permittivity": 1.29, "refractive_index": 1.37, "principal_refractive_indices": [1.356, 1.37, 1.375], "birefringence": 0.019, "reflectance_below_the_gap": 0.024, "electronic_polarisability_Å3_per_formula_unit": 3.03, "static_permittivity_tensor": [[3.06, 0, 0.1], [0, 3.15, 0], [0.1, 0, 3.26]], "electronic_permittivity_tensor": [[1.84, 0, 0], [0, 1.88, 0], [0, 0, 1.89]], "born_charges_e": [{"site": "Si1", "mean": 3.13, "tensor": [[2.84, 0.25, -0.19], [0.29, 3.32, -0.37], [-0.19, -0.3, 3.22]]}, {"site": "Si2", "mean": 3.42, "tensor": [[3.6, 0.7, 0.09], [0.33, 3.14, 0.2], [-0.01, -0.02, 3.52]]}, {"site": "Si3", "mean": 3.15, "tensor": [[2.89, 0.28, 0.15], [0.34, 3.35, 0.37], [0.22, 0.35, 3.2]]}, {"site": "O1", "mean": -1.72, "tensor": [[-2.44, -0.08, 0.91], [-0.05, -0.95, -0.15], [1.01, -0.15, -1.76]]}, {"site": "O2", "mean": -1.7, "tensor": [[-2.39, 0, -0.95], [0, -0.97, 0], [-0.98, 0, -1.72]]}, {"site": "O3", "mean": -1.57, "tensor": [[-0.93, 0, 0.09], [0, -2.73, 0], [0.07, 0, -1.05]]}, {"site": "O4", "mean": -1.58, "tensor": [[-0.96, 0, -0.07], [0, -2.76, 0], [-0.07, 0, -1.02]]}, {"site": "O5", "mean": -1.54, "tensor": [[-2.45, -0.01, 0.09], [-0.02, -1.07, -0.15], [0.07, -0.16, -1.09]]}, {"site": "O6", "mean": -1.65, "tensor": [[-1.26, -0.67, 0.45], [-0.54, -2.02, 0.82], [0.41, 0.88, -1.68]]}, {"site": "O7", "mean": -1.57, "tensor": [[-0.95, -0.13, -0.06], [-0.11, -1.08, 0.01], [-0.08, 0, -2.66]]}, {"site": "O8", "mean": -1.66, "tensor": [[-1.31, -0.69, -0.52], [-0.58, -1.93, -0.93], [-0.44, -0.88, -1.74]]}], "infrared_active_frequencies_cm-1": [10, 46, 50, 83, 117, 167, 176, 200, 213, 235, 247, 258, 276, 289, 299, 300, 303, 322, 343, 360, 374, 401, 407, 421, 422, 429, 432, 457, 462, 465, 556, 573, 577, 594, 730, 760, 788, 790, 791, 805, 815, 1075, 1081, 1095, 1095, 1101, 1114, 1137, 1158, 1197, 1211, 1214, 1239, 1260], "permittivity_that_each_adds": [0.05, 0.0, 0.0, 0.0, 0.0, 0.0, 0.0, 0.0, 0.0, 0.0, 0.0, 0.0, 0.04, 0.0, 0.0, 0.0, 0.0, 0.0, 0.0, 0.08, 0.03, 0.01, 0.01, 0.06, 0.08, 0.17, 0.07, 0.02, 0.05, 0.0, 0.03, 0.01, 0.0, 0.07, 0.01, 0.0, 0.0, 0.0, 0.0, 0.0, 0.01, 0.0, 0.0, 0.11, 0.14, 0.15, 0.01, 0.03, 0.0, 0.0, 0.01, 0.0, 0.0, 0.0], "other_optical_frequencies_cm-1": [-31, 28, 66, 107, 119, 139, 167, 174, 210, 217, 235, 235, 258, 305, 333, 335, 340, 350, 362, 370, 391, 395, 404, 428, 429, 430, 438, 485, 556, 571, 640, 670, 696, 777, 782, 791, 796, 804, 807, 820, 1077, 1079, 1083, 1096, 1099, 1107, 1190, 1195, 1198, 1233, 1245], "highest_polar_longitudinal_frequency_cm-1": 1261}, "measured": ["Measured on SiO2 (amorphous): electronic permittivity 2.13.", "Measured on SiO2 (amorphous): electronic permittivity 2.15 (high-frequency dielectric constant).", "Measured on SiO2 (rutile (stishovite), P42/mnm): highest zone-centre phonon 967 cm⁻¹ (Raman scattering).", "Measured on SiO2 (quartz): refractive index 1.544 (at 589 nm, single tabulated index).", "Measured on SiO2 (quartz): refractive index 1.544 (white light).", "Measured on SiO2 (amorphous): refractive index 1.46 (infrared).", "Measured on SiO2 (quartz (amethyst), P3121): size of the birefringence 0.009 (single crystal).", "Measured on SiO2 (quartz, P3121): size of the birefringence 0.009 (approximate value).", "Measured on SiO2 (amorphous, fused quartz): static permittivity 3.9 (at 1 MHz).", "Measured on SiO2 (amorphous, fused quartz): static permittivity 3.78 (at 1 kHz).", "Measured on SiO2 (phase not stated): static permittivity 3.9."], "structure": {"cell": {"a": 10.447, "b": 15.105, "c": 8.938, "beta": 105.59}, "sites": [["Si", "8j", 0.0976, 0.1023, 0.3108], ["Si", "8j", 0.148, 0.2557, 0.1051], ["Si", "8j", 0.1958, 0.1025, 0.6702], ["O", "4e", 0.25, 0.25, 0], ["O", "4g", 0, 0.2745, 0], ["O", "4i", 0.1197, 0, 0.2728], ["O", "4i", 0.2373, 0, 0.7037], ["O", "8j", 0.0591, 0.122, 0.7166], ["O", "8j", 0.1541, 0.163, 0.1961], ["O", "8j", 0.1761, 0.1241, 0.4886], ["O", "8j", 0.1886, 0.3358, 0.228]], "relaxed_in": "r²SCAN", "starting_structure": "a measured one from the Crystallography Open Database"}, "ground_state": {"method": "r²SCAN", "program": "dft", "energy_above_hull_meV_per_atom": 21, "magnetic_order": "none"}, "notes_on_the_results": {"notes": ["Of the 1.29 that the ions add to the mean permittivity, 0.17 comes from the vibration at 429 cm⁻¹ (kinetic energy 77% O and 23% Si), 0.15 from that at 1101 cm⁻¹ (76% O and 24% Si) and 0.14 from that at 1095 cm⁻¹ (75% O and 25% Si).", "The lowest optical vibration's kinetic energy is 100% O, and the highest one's 79% O and 21% Si.", "The lowest frequency is too near zero to tell whether the crystal would distort, since for such a vibration a real one under 32 cm⁻¹ can't be told from an imaginary one.", "By site, the lowest vibration's kinetic energy is 35% O5, 33% O7, 16% O3 and 15% O4.", "The structure's symmetry forbids piezoelectricity.", "The remaining notes are on the crystal's structure and ground state.", "The crystal lies 21 meV per atom above another structure of this formula, a measured one (COD 9005017) in space group P3_221."]}, "run_times": {"this_property": ["r²SCAN DFPT Γ-point phonons, permittivity and Born charges with their ground state (36 atoms, 18 k-points, further k-points of its own for the field's response): 2.4 min on 16 vCPUs (AMD EPYC)."]}}